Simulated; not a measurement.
{"formula": "Ti3TaN4", "space_group": "Pm-3m", "property": "relaxed structure and formation energy", "method": {"name": "r²SCAN", "program": "dft", "known_error": "On compounds other than oxides and halides in our tests, it missed measured formation enthalpies by 0.06 eV per atom and volumes by 1.6% on average. Its competing phases and elements may have used one too. Put on one zero, their energies agreed within 0.13 meV per atom in nine of ten, but about one magnetic run in fifty ended in another state."}, "notes": ["A learned potential took the relaxation's first steps, and DFT finished it. No distortion of lower symmetry was looked for, except any that an order of spins or orbitals brings, so the crystal may be unstable against one.", "The values with spin–orbit coupling rest on a further run, with no atom moved. All the others leave it out.", "The hull is built from a list of measured and predicted phases of these elements, in the same method. Most of those were relaxed by a learned potential and then loosely by DFT, which in a few left the potential's cell as it was.", "In our tests the cohesive energies of 22 transition metals missed by 0.4 eV per atom on average, and a compound carries its elements' errors in proportion.", "The states at the Fermi level are averaged over about 0.1 eV.", "A label such as N1 counts that element's sites, in the structure's order.", "The formation energy is relative to ω-Ti (lower in r²SCAN than its usual form), bcc Ta and N₂ molecules.", "Our list of phases has no other structure of this formula, so none was compared."], "values": {"formation_energy_eV_per_atom": -1.732, "energy_above_hull_meV_per_atom": 64, "cohesive_energy_eV_per_atom": 6.88, "band_gap_eV": 0.0, "states_at_fermi_level_per_eV_per_atom": 0.42, "unenhanced_sommerfeld_coefficient_mJ_per_K2_per_mol_of_atoms": 1.0, "density_g_per_cm3": 8.06, "volume_Å3_per_atom": 9.8, "magnetic_order": "none", "formation_energy_with_spin_orbit_eV_per_atom": -1.73, "band_gap_with_spin_orbit_eV": 0.0, "states_at_fermi_level_with_spin_orbit_per_eV_per_atom": 0.42, "dimensions_of_bonding": 3, "is_polar": false, "nearest_neighbours_Å": {"Ta–N": 2.14, "Ti–N": 2.14}, "neighbours": {"Ti": "6 N at 2.14 Å, 8 Ti at 3.03 Å and 4 Ta at 3.03 Å [TiN₆ octahedron]", "Ta": "6 N at 2.14 Å and 12 Ti at 3.03 Å [TaN₆ octahedron]", "N1": "6 Ti at 2.14 Å", "N2": "4 Ti at 2.14 Å and 2 Ta at 2.14 Å"}, "lowest_mixture_of_other_formulas": [{"formula": "TiN", "space_group": "Fm-3m", "share_of_atoms": 0.75, "formation_energy_eV_per_atom": -1.943, "structure_is_from": "the Materials Project"}, {"formula": "TaN", "space_group": "P-62m", "share_of_atoms": 0.25, "formation_energy_eV_per_atom": -1.359, "structure_is_from": "the Materials Project"}], "energy_above_that_mixture_meV_per_atom": 64}, "structure": {"cell": {"a": 4.28}, "sites": [["Ti", "3c", 0, 0.5, 0.5], ["Ta", "1a", 0, 0, 0], ["N", "1b", 0.5, 0.5, 0.5], ["N", "3d", 0.5, 0, 0]], "relaxed_in": "r²SCAN", "before_relaxation": {"source": "an ordered model of a disordered alloy, made by putting other elements into a structure from the Materials Project or the Crystallography Open Database and relaxing it with the learned potential PET-OMat", "space_group": "Pm-3m", "cell": {"a": 4.301}, "sites": [["Ti", "3c", 0, 0.5, 0.5], ["Ta", "1a", 0, 0, 0], ["N", "1b", 0.5, 0.5, 0.5], ["N", "3d", 0.5, 0, 0]]}}, "notes_on_the_results": {"notes": ["No lower state came from starting with parallel or opposed spins."]}, "run_times": {"relaxation_and_ground_state": ["The learned potential PET-MAD, first guess at the structure, which DFT may not use (8 atoms): 11 s on 4 vCPUs (AMD EPYC).", "r²SCAN single point, 11 runs: from 5 s (8 atoms, 500 k-points, light settings) to 23 s (16 atoms, 216 k-points, spin-polarised, light settings) on 4 vCPUs (AMD EPYC), summing to 1.9 min.", "r²SCAN relaxation (8 atoms, 500 k-points, 4 steps): 8 s on 4 vCPUs (AMD EPYC).", "r²SCAN single point with band energies (8 atoms, 9×9×9 k-mesh, bands at 118 k-points): 8 s on 4 vCPUs (AMD EPYC).", "r²SCAN single point with density of states (8 atoms, 256 k-points, 2,048-point k-mesh for the density of states): 7 s on 4 vCPUs (AMD EPYC).", "r²SCAN+SOC single point with density of states (8 atoms, 256 k-points, 2,048-point k-mesh for the density of states): 3 s on 16 vCPUs (AMD EPYC).", "Together these used 11 vCPU-minutes."]}}